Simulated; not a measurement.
{"formula": "LiFeF5", "space_group": "C2/c", "property": "relaxed structure and formation energy", "method": {"name": "r²SCAN+U (U = 2.5 eV on Fe)", "program": "dft", "known_error": "On oxides and halides with a U in our tests, it missed measured formation enthalpies by 0.03 eV per atom and volumes by 1% on average. Its competing phases and elements may have used any of our builds. Put on one zero, their energies agreed within 0.13 meV per atom in nine of ten, but about one magnetic run in fifty ended in another state."}, "notes": ["A learned potential took the relaxation's first steps, and DFT finished it. No distortion of lower symmetry was looked for, except any that an order of spins or orbitals brings, so the crystal may be unstable against one.", "The hull is built from a list of measured and predicted phases of these elements, in the same method. Most of those were relaxed by a learned potential and then loosely by DFT, which in a few left the potential's cell as it was.", "The energies of the metals with a U, and of O₂, F₂ and Cl₂, each have a shift that is fitted to measured formation enthalpies.", "In our tests on fluorides of Cr and Co, the method favoured the metal's higher valence by about 0.2 eV per metal atom, which bears on the energy above the hull.", "A label such as F1 counts that element's sites, in the structure's order.", "The formation energy is relative to bcc Li, Fe's fitted energy and F₂'s fitted energy.", "The relaxed crystal is itself among the listed phases, one from the Materials Project.", "Its gap is called direct or indirect in the zone of the magnetic cell, which is twice as large as the crystal's primitive cell and folds its bands.", "In our tests on five chlorides and bromides, the gap in r²SCAN with a U was up to 1.5 eV too narrow. We have tested no fluoride, whose gap may be several eV too narrow.", "r²SCAN+U can choose the wrong magnetic order, or give one to a crystal that really has none."], "caution": "Some of these results are doubtful; see the notes after them.", "values": {"formation_energy_eV_per_atom": -2.449, "energy_above_hull_meV_per_atom": 13, "band_gap_eV": 1.67, "gap_is_direct": false, "least_direct_gap_eV": 1.73, "density_g_per_cm3": 3.23, "volume_Å3_per_atom": 11.59, "magnetic_order": "antiferromagnetic", "kind_of_order_is_decided_in_this_method": true, "net_moment_μB_per_formula_unit": 0.0, "dimensions_of_bonding": 3, "is_polar": false, "nearest_neighbours_Å": {"Fe–F": 1.76, "Li–F": 1.97}, "neighbours": {"Li": "7 F (5 at 1.97 to 2.09 and 2 at 2.64 Å)", "Fe": "6 F (2 at 1.76, 2 at 1.77 and 2 at 2.01 Å) [FeF₆ octahedron, uneven bonds]", "F1": "2 Fe at 2.01 Å and 1 Li at 2.09 Å", "F2": "1 Fe at 1.77 Å and 2 Li at 1.98 and 2.64 Å", "F3": "1 Fe at 1.76 Å and 1 Li at 1.97 Å"}, "shortest_distances_of_other_pairs_Å": {"Li–Fe": 3.34, "Fe–Fe": 3.79, "Li–Li": 3.8}, "lowest_mixture_of_other_formulas": [{"formula": "LiFeF6", "space_group": "R-3", "share_of_atoms": 0.571, "formation_energy_eV_per_atom": -2.188, "structure_is_by_analogy": true}, {"formula": "LiFeF4", "space_group": "Pbcn", "share_of_atoms": 0.429, "formation_energy_eV_per_atom": -2.828, "structure_is_from": "our own calculations"}], "energy_above_that_mixture_meV_per_atom": 13}, "structure": {"cell": {"a": 8.399, "b": 5.808, "c": 7.575, "beta": 118.56}, "sites": [["Li", "4e", 0, 0.4746, 0.25], ["Fe", "4a", 0, 0, 0], ["F", "4e", 0, 0.1149, 0.25], ["F", "8f", 0.0381, 0.2891, 0.9547], ["F", "8f", 0.2354, 0.048, 0.6378]], "relaxed_in": "r²SCAN+U (U = 2.5 eV on Fe)", "before_relaxation": {"source": "a calculated one from the Materials Project", "space_group": "C2/c", "cell": {"a": 8.393, "b": 5.776, "c": 7.545, "beta": 118.87}, "sites": [["Li", "4e", 0, 0.4729, 0.25], ["Fe", "4a", 0, 0, 0], ["F", "4e", 0, 0.1245, 0.25], ["F", "8f", 0.0365, 0.2891, 0.9509], ["F", "8f", 0.2361, 0.0452, 0.6398]]}}, "notes_on_the_results": {"notes": ["Through its 7 F, Li shares edges with 2 Li and 2 Fe, and corners with 4 Fe. Through its 6 F, Fe shares edges with 2 Li, and corners with 4 Li and 2 Fe (Fe–F–Fe 141°).", "Another structure of this formula, one built by analogy in space group Pmmn, lies 10 meV per atom above the crystal.", "Occupations of the d shells' natural orbitals, out of 1 for each spin, with U = 2.5 eV on Fe: Fe, majority 0.99 × 3, 0.98, 0.59 and minority 0.34, 0.25, 0.18, 0.15, 0.13.", "The electrons with a U may settle in several states, and this is the lowest that a search found in this cell."]}, "run_times": {"relaxation_and_ground_state": ["The learned potential PET-OMat, first guess at the structure, which DFT may not use (14 atoms): 14 s on 4 vCPUs (AMD EPYC).", "r²SCAN+U single point, 14 runs: from 10 s (14 atoms, 48 k-points, spin-polarised, light settings) to 30 s (14 atoms, 60 k-points, spin-polarised) on 4 vCPUs (Intel Xeon), summing to 4.4 min.", "r²SCAN+U single point, 6 runs (spin-polarised): from 6 s (28 atoms, 24 k-points, light settings) to 17 s (28 atoms, 120 k-points) on 16 vCPUs, summing to 60 s.", "r²SCAN+U search for the lowest filling of the orbitals, 2 runs (spin-polarised, light settings): 16 s (28 atoms, 8 k-points) and 25 s (14 atoms, 18 k-points) on 4 vCPUs (Intel Xeon).", "r²SCAN+U relaxation, 2 runs (spin-polarised): 12 s (14 atoms, 60 k-points, 7 steps) and 31 s (28 atoms, 36 k-points, 6 steps) on 16 vCPUs (Intel Xeon).", "r²SCAN+U single point with band energies, 2 runs (28 atoms, 120 k-points, spin-polarised): 36 s (bands at 46 k-points) and 50 s (bands at 85 k-points) on 16 vCPUs (Intel Xeon).", "Together these used 72 vCPU-minutes."]}}